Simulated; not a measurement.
{"formula": "Na3Eu(PO4)2", "space_group": "C2/m", "property": "electric field gradients and quadrupole couplings", "method": {"name": "r²SCAN", "program": "dft", "known_error": "In our tests on 74 crystals, none a known magnet or with a U, 83 quadrupole couplings lay typically 10% from the measured ones, but small ones can be far off, and in four salts with nearly degenerate d orbitals Fe's Mössbauer splittings were mostly 1.6 to 3 times too large."}, "notes": ["The gradients are for atoms at rest. Vzz is the tensor's principal value of largest size. A coupling is the size of eQVzz/h, for the isotope's tabulated quadrupole moment Q (Stone, IAEA, INDC(NDS)-0833, 2021). A site's number counts its element's sites in the structure's order.", "Spin–orbit coupling is left out, which can move the gradients at and beside Eu. In our tests it moved some heavy elements' by next to nothing, and Bi's in Bi₂Se₃ by over half.", "The gradients are those of the magnetic state, whose order, uneven filling of the orbitals or slight distortion can give a site a gradient or an asymmetry that the structure's symmetry forbids. Where it makes a site's atoms differ, the largest is given. An NQR line leaves out the hyperfine field of that order, which would split it.", "The remaining notes are on the crystal's structure and ground state.", "r²SCAN puts Eu's filled 4f levels too high, which narrows the gap of a compound of divalent Eu or closes it, and its volume can be 5% too small. It also binds trivalent Eu too weakly, by about 0.6 eV for each Eu atom beyond its usual error, in our test against measurement.", "Beside the open 4f shell of trivalent Ce, Eu or Yb, the gap in r²SCAN usually opens at the 4f levels, and was 4 to 8 times too narrow in our tests on five oxides.", "r²SCAN can choose the wrong magnetic order, or give one to a crystal that really has none."], "caution": "Some of these results are doubtful; see the notes after them.", "structure": {"cell": {"a": 8.905, "b": 5.688, "c": 6.839, "beta": 93.41}, "sites": [["Na", "2a", 0, 0, 0], ["Na", "4i", 0.3217, 0, 0.1824], ["Eu", "2c", 0, 0, 0.5], ["P", "4i", 0.3442, 0, 0.7109], ["O", "4i", 0.2218, 0, 0.8583], ["O", "4i", 0.2685, 0, 0.5033], ["O", "8j", 0.053, 0.2807, 0.2583]], "relaxed_in": "r²SCAN", "starting_structure": "a calculated one, made by putting other elements into a structure from the Materials Project or the Crystallography Open Database and relaxing it with the learned potential PET-OMat"}, "values": {"sites": {"Na1": {"Vzz_1e21_V_per_m2": -1.23, "asymmetry": 0.46, "Vzz_axis": "at 17° to its shortest bond (to O)", "isotope": "23Na", "quadrupole_coupling_size_MHz": 3.1, "highest_NQR_line_MHz": 1.6}, "Na2": {"Vzz_1e21_V_per_m2": -1.53, "asymmetry": 0.17, "Vzz_axis": "towards a neighbouring O", "isotope": "23Na", "quadrupole_coupling_size_MHz": 3.86, "highest_NQR_line_MHz": 1.94}, "Eu": {"Vzz_1e21_V_per_m2": null}, "P": {"Vzz_1e21_V_per_m2": 0.87, "asymmetry": 0.95}, "O1": {"Vzz_1e21_V_per_m2": 7.38, "asymmetry": 0.19, "isotope": "17O", "quadrupole_coupling_size_MHz": 4.57, "highest_NQR_line_MHz": 1.36}, "O2": {"Vzz_1e21_V_per_m2": 7.98, "asymmetry": 0.48, "isotope": "17O", "quadrupole_coupling_size_MHz": 4.94, "highest_NQR_line_MHz": 1.42}, "O3": {"Vzz_1e21_V_per_m2": 7.96, "asymmetry": 0.2, "isotope": "17O", "quadrupole_coupling_size_MHz": 4.93, "highest_NQR_line_MHz": 1.47}}}, "ground_state": {"method": "r²SCAN", "program": "dft", "energy_above_hull_meV_per_atom": 11, "magnetic_order": "antiferromagnetic", "kind_of_order_is_decided_in_this_method": false}, "notes_on_the_results": {"notes": ["In 10²¹ V/m², Vzz comes out as +19.3 (asymmetry 0.98) at Eu. That isn't given as a value, since the f shell isn't half full, and this calculation can't be relied on for which of its orbitals are filled.", "Where the asymmetry is near 1, Vzz's sign and axis say little.", "The remaining notes are on the crystal's structure and ground state.", "The crystal lies 11 meV per atom above another structure of this formula, one built by analogy with a form of K₃EuP₂O₈, in space group P2_1.", "Its Eu has a moment of about 6 μB, which marks it as trivalent, or nearly so. The real trivalent ion has no moment in its ground state, since its orbital moment, which is left out here, cancels its spin. r²SCAN also puts its one empty majority-spin 4f level at or just above the Fermi level, which closes any real gap or makes it far too narrow.", "The magnetic order is undecided, since the lowest states are too close to rank with confidence.", "The gap depends on the order: in r²SCAN and on the same k-points, another state, with a net moment of 6.0 μB per formula unit, has a gap that is 0.19 eV narrower."]}, "run_times": {"this_property": ["r²SCAN single point with electric field gradients (28 atoms, 144 k-points, spin-polarised): 34 s on 16 vCPUs (AMD EPYC)."]}}